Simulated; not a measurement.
{"formula": "Fe2Pd8Au", "space_group": "Immm", "property": "Bader charges", "method": {"name": "r²SCAN, with Bader's analysis of the density", "program": "our DFT code", "known_error": "In our tests on over 100 crystals, our DFT code's and VASP's mean charges of an element differed by 0.01 e in the median, and by about 0.3 e at most, in perchlorates, where our DFT code's match a calculation with all the electrons."}, "notes": ["Sites are numbered by element in the order of the structure's list, and are given only where an element's atoms differ by 0.05 e or more.", "A Bader charge is not an oxidation state: in a salt it's usually smaller, and in an alloy it also counts how the atoms share the space.", "Our own script averages the atoms' charges, and gives any maximum of the density on a bond between two like atoms of a non-metal or metalloid to those atoms.", "Electrons between the atoms, as in an electride, count as an atom's unless the density has a maximum there.", "The values leave out spin–orbit coupling.", "The remaining notes are on the crystal's structure and ground state.", "r²SCAN puts the magnetic metals Cr, Fe and Co too low in energy beside many of their compounds, so one that has been made can seem unstable, most of all where that element is among its competing phases.", "r²SCAN can give a metal moments that are too large, or that the real one lacks, and can choose the wrong order."], "values": {"mean_charges_e": {"Fe": 0.85, "Pd": -0.19, "Au": -0.2}, "charges_of_unlike_sites_e": {"Pd1": -0.15, "Pd2": -0.14, "Pd3": -0.23}, "mean_basin_volumes_Å3": {"Fe": 10.4, "Pd": 16.2, "Au": 17.2}}, "structure": {"cell": {"a": 4.058, "b": 6.96, "c": 11.884}, "sites": [["Fe", "4i", 0, 0, 0.1928], ["Pd", "4g", 0, 0.1936, 0], ["Pd", "4j", 0.5, 0, 0.3451], ["Pd", "8l", 0, 0.2824, 0.3403], ["Au", "2c", 0.5, 0.5, 0]], "relaxed_in": "r²SCAN", "starting_structure": "a calculated one from the Alexandria database"}, "ground_state": {"method": "r²SCAN", "program": "our DFT code", "energy_above_hull_meV_per_atom": 67, "magnetic_order": "ferromagnetic"}, "notes_on_the_results": {"notes": ["The remaining notes are on the crystal's structure and ground state.", "Another structure of this formula, one from Alexandria in space group C2/m, lies 60 meV per atom below the crystal."]}, "run_times": {"this_property": ["Our DFT code, r²SCAN single point with Bader charges (11 atoms, 540 k-points, spin-polarised): 74 s on 16 vCPUs (Intel Xeon)."]}}